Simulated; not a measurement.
{"formula": "MnICl", "space_group": "P2_1/m", "property": "refractive index and optical absorption", "method": {"name": "r²SCAN+U+rVV10 by independent particles, moved to HSE06's gap, without excitons, local fields, phonons or spin–orbit coupling", "program": "dft", "known_error": "We have no test on magnets, and in our tests on 54 other crystals with direct gaps over 1.2 eV, it missed the refractive index measured below the gap by 3% on average."}, "notes": ["In a magnet one shift for all transitions is crude, and those within an ion's own shell, which colour many such crystals, are missing. Local fields would lower the index and the absorption most for light polarised perpendicular to its layers. In our tests on four layered semiconductors, that index less the one within the layers was 0.2 to 0.6 too high, so a large birefringence may be half the real one, and a small one many times too small or of the wrong sign. If p, d or f levels of I form a band edge, spin–orbit coupling mixes them, which can brighten a weak or forbidden transition, though not one that parity forbids, and can shrink the spread between polarisations.", "Spin–orbit coupling, which is left out, narrows the band gap by an estimated 0.10 eV, and may move the onsets by as much.", "The onsets share the error of HSE06's gap. We have no test on such magnets, and in our tests on 44 magnetic insulators of 3d metals HSE06 missed the measured gap by 0.7 eV on average.", "The remaining notes are on the crystal's structure and ground state.", "In our tests on five chlorides and bromides, the gap in r²SCAN with a U was up to 1.5 eV too narrow.", "r²SCAN+U+rVV10 can choose the wrong magnetic order, or give one to a crystal that really has none."], "values": {"refractive_index_at_long_wavelengths": 1.99, "electronic_permittivity": 3.97, "refractive_index_at_589_nm": 2.05, "refractive_index_at_589_nm_by_polarisation": {"perpendicular to the ab plane": 2.03, "along a": 2.04, "along b": 2.08}, "birefringence_at_long_wavelengths": 0.049, "birefringence_at_589_nm": 0.058, "abbe_number": 23, "onset_of_direct_absorption_at_1_per_μm_eV": 4.16, "onset_above_band_gap_eV": 0.52, "onset_of_direct_absorption_at_10_per_μm_eV": 4.48, "direct_absorption_at_589_nm_per_μm": 0, "efficiency_of_an_ideal_solar_cell_0.5_μm_thick_by_direct_absorption_percent": 0.0}, "structure": {"cell": {"a": 6.697, "b": 3.953, "c": 6.737, "beta": 96.02}, "sites": [["Mn", "2e", 0.241, 0.25, 0.0027], ["I", "2e", 0.6108, 0.25, 0.2608], ["Cl", "2e", 0.8953, 0.25, 0.8042]], "relaxed_in": "r²SCAN+U+rVV10 (U = 1.7 eV on Mn)", "starting_structure": "a calculated one from the Open Quantum Materials Database"}, "ground_state": {"method": "r²SCAN+U+rVV10", "program": "dft", "energy_above_hull_meV_per_atom": 22, "magnetic_order": "antiferromagnetic"}, "notes_on_the_results": {"notes": ["Every transition is moved up by 0.55 eV, which makes the least direct gap 3.64 eV, as in HSE06. That is also its band gap.", "The transition across r²SCAN+U+rVV10's least direct gap is forbidden or nearly so: its Kane energy 2|p|²/m is under 0.01 eV. The first transition at that point whose mean Kane energy is 1 eV or more lies 0.89 eV higher.", "Direct absorption that is under 1 per μm, but can still matter in a thick piece, begins at the least direct gap of 3.64 eV.", "Some polarisation reaches 1 per μm at 4.11 eV, and at 4.34 eV all of them do, a spread of 0.23 eV. The first polarisation lies at 22° from a and the last at 27° from c, 79° apart.", "Up to 11 eV, the mean ε₂, smoothed by 0.1 eV, has peaks of 6.4 at 7.7 eV and 5.9 at 8.5 eV."]}, "run_times": {"this_property": ["HSE06 single point with band energies (12 atoms, 18 k-points, bands at 6 k-points, spin-polarised): 34 s on 16 vCPUs (Intel Xeon).", "r²SCAN+U+rVV10 single point with independent-particle optics (12 atoms, 120 k-points, 60-point k-mesh for the optics, 161 bands, k·p interpolation between the k-points, spin-polarised): 1.7 min on 16 vCPUs (Intel Xeon).", "r²SCAN+U+rVV10 single point with independent-particle optics (12 atoms, 120 k-points, 1 k-point for the optics, 47 empty bands, spin-polarised): 46 s on 16 vCPUs (Intel Xeon).", "Together these used 49 vCPU-minutes."]}}